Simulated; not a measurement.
{"formula": "NaN3", "space_group": "R-3m", "property": "dielectric response", "method": {"name": "r²SCAN perturbation theory, at 0 K", "program": "dft", "known_error": "In our tests against measurements, in r²SCAN, electronic permittivities of main-group and closed-shell compounds were typically 4% too high (65 crystals), and static ones under 20 were 4% off (85, mostly measured at room temperature)."}, "notes": ["The indices and the reflectance, at normal incidence, hold well below the gap and above the vibrations, and the polarisability is by Clausius and Mossotti's relation. A single permittivity is a mean over directions, and the single index and the reflectance follow from the mean electronic permittivity. The principal indices are listed lowest first, and the birefringence is their spread.", "Tensors have x along a and y in the plane of a and b, and a Born tensor is that of the atom at its site's listed position, with a row for each direction of the field. An element's sites are numbered in the structure's order.", "The listed frequencies are harmonic, at Γ and transverse, with each degenerate set given once. Stability away from Γ wasn't calculated.", "The remaining notes are on the crystal's structure and ground state.", "r²SCAN makes azides too stable beside N₂. So an azide can seem stable though the real one would release energy by giving off N₂.", "The gap in r²SCAN is typically 20 to 30% too narrow, by our tests."], "structure": {"cell": {"a": 3.61, "c": 15.251}, "sites": [["Na", "3a", 0, 0, 0], ["N", "3b", 0, 0, 0.5], ["N", "6c", 0, 0, 0.4231]], "relaxed_in": "r²SCAN", "starting_structure": "a measured one from the Crystallography Open Database"}, "values": {"static_permittivity": 4.58, "electronic_permittivity": 2.27, "ionic_permittivity": 2.3, "refractive_index": 1.51, "principal_refractive_indices": [1.361, 1.361, 1.765], "birefringence": 0.404, "reflectance_below_the_gap": 0.041, "electronic_polarisability_Å3_per_formula_unit": 4.08, "static_permittivity_tensor": [[3.53, 0, 0], [0, 3.53, 0], [0, 0, 6.67]], "electronic_permittivity_tensor": [[1.85, 0, 0], [0, 1.85, 0], [0, 0, 3.12]], "born_charges_e": [{"site": "Na", "mean": 1.2, "tensor": [[1.03, 0, 0], [0, 1.03, 0], [0, 0, 1.54]]}, {"site": "N1", "mean": 0.97, "tensor": [[-0.02, 0, 0], [0, -0.02, 0], [0, 0, 2.95]]}, {"site": "N2", "mean": -1.09, "tensor": [[-0.51, 0, 0], [0, -0.51, 0], [0, 0, -2.24]]}], "infrared_active_frequencies_cm-1": [190, 217, 658, 2195], "permittivity_that_each_adds": [1.1, 1.11, 0.02, 0.07], "other_optical_frequencies_cm-1": [124, 1393], "highest_polar_longitudinal_frequency_cm-1": 2274}, "measured": ["Measured: electronic permittivity 2.2.", "Measured: refractive index 1.38 (in the basal plane).", "Measured: size of the birefringence 0.36 (at 589 nm).", "Measured: static permittivity 6.4."], "ground_state": {"method": "r²SCAN", "program": "dft", "energy_above_hull_meV_per_atom": 0, "magnetic_order": "none"}, "notes_on_the_results": {"notes": ["Of the 2.30 that the ions add to the mean permittivity, 1.11 comes from the vibration at 217 cm⁻¹ (kinetic energy 65% Na and 35% N) and 1.10 from that at 190 cm⁻¹ (65% Na and 35% N). The polar vibrations' mean frequency, weighted by what each adds and taken over inverse squares, is 206 cm⁻¹.", "The lowest optical vibration's kinetic energy is 100% N, and the highest one's 100% N.", "The structure's symmetry forbids piezoelectricity."]}, "run_times": {"this_property": ["r²SCAN DFPT Γ-point phonons, permittivity and Born charges with their ground state (4 atoms, 196 k-points, further k-points of its own for the field's response): 19 s on 4 vCPUs (Intel Xeon)."]}}